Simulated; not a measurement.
{"property": "adsorption energy", "adsorbate": "triazole", "adsorbate_name": "1,2,4-triazole", "adsorbate_formula": "C2H3N3", "surface": "TiN(111), with a full layer of O in the places of the next N", "series": ["Adsorption of aromatic rings on TiN(111), with a full layer of O in the places of the next N, changing the ring", "Adsorption of triazole on TiN(111), changing how the surface is ended"], "definition": "The energy of the slab with one adsorbate, less those of the relaxed clean slab and the free adsorbate, so that a negative one means binding. It has no zero-point, thermal or spin–orbit term.", "method": "Plane-wave PAW DFT, with a dipole correction and Gaussian smearing of 0.2 eV, extrapolated to none. r²SCAN+rVV10 relaxed the slabs at a cutoff of 570 eV with a shifted 2×2 mesh, and their energies are single points with a shifted 3×3 mesh. rev-vdW-DF2 and vdW-DF2 each relaxed the lowest structure and its references again, with no search of its own (so a looser form may be lower in it) and with the slab scaled to its own lattice, at 510 eV (570 for vdW-DF2). The free adsorbate is in a box, at Γ with 0.01 eV of smearing. The DFT code's cutoffs are the middle of a smooth edge, and its single points have its search for lower electronic states. The slab's runs have no spin.", "slab": "The slab was cut from the bulk crystal, with 7 atomic layers, of which 4 are Ti. The lowest 3 are held at the bulk's places. A held layer of O covers its back. Its cell has 48 Ti, 36 N and 24 O, and one adsorbate on one side, which is 1.08 per nm².", "search": "The learned potential PET-MAD with D3 and another learned potential proposed poses from 240 starts and 48 further moves. DFT took a few steps in 10 trials, and went on to relax 5. The search was for the whole molecule, and didn't look for its reactions, whose products may lie much lower. Starts were put in contact, so a barrier may lie between the gas and a structure here.", "known_errors": "This sort of face wasn't checked against measurements. On others r²SCAN+rVV10 mostly bound small adsorbates too strongly, with mean errors of 23% for atoms, radicals and CO on bare metals, 31% for other molecules there and 41% on bare conducting compounds. Against the RPA on its own structures, on Cu, Ru, Mo and TiN, r²SCAN+rVV10 bound molecules more strongly by 0.42 eV on average (44%, in 38 cases), and atoms and radicals by 0.45 eV (12%, in 17). rev-vdW-DF2 did so by 21% and 13%. In 70 random cases, two searches that were at least as thorough as this one differed by over 0.05 eV in five (by up to 1.2 eV, or about 50%), and in a sixth only one of them found a minimum with the molecule whole. So a lower structure is missed in a few per cent or more. In 25 cases, 1.3 to 2 times the area moved the energy by 0.02 eV on average (1%), and 0.19 at most. On ten metallic faces two more held layers moved CO's and O's energies by 0.06 eV on average (2%), and by 0.13 at most.", "notes": ["The full, ordered layer is an idealised ending."], "adsorption_energy_eV": {"r²SCAN+rVV10": -0.79, "rev-vdW-DF2": -0.71, "vdW-DF2": -1.3}, "agreement": "The 3 functionals agree on the sign. They span 0.59 eV, or 75% of r²SCAN+rVV10's value.", "in_r²SCAN+rVV10": {"geometry": {"about": "A bond here is a distance within 0.4 Å of the sum of two covalent radii, or 0.3 Å with H.", "binding": "1 of its N is bonded to 1 Ti of the surface. Within the slab 3 Ti–N bonds opened.", "bonds_to_the_surface": {"adsorbate N (which had bonds to 2 C) to surface Ti (which had 3 N and 3 O among its neighbours)": {"ang": [2.11], "bond_index_ICOBI": [0.48]}}, "height_of_its_lowest_N_over_the_outermost_O_ang": 2.44, "its_most_changed_bonds_free_and_adsorbed_ang": {"C–N": [[1.345, 1.329], [1.318, 1.332], [1.322, 1.312], [1.359, 1.363]], "C–H": [[1.078, 1.085], [1.078, 1.077]], "N–N": [[1.35, 1.354]]}, "angles_free_and_adsorbed_deg": {"at its bonded N": [[102.7], [104.8]]}, "largest_move_in_the_slab_but_for_H_ang": {"Ti": 1.35}, "shortest_distance_to_its_periodic_images_ang": 6.53}, "parts_of_the_energy_eV": {"straining_the_slab": 1.41, "straining_the_adsorbate": 0.06, "joining_the_two_in_those_shapes": -2.26}, "rVV10's_term_within_the_whole_eV": -0.15, "bader_charges_e": {"net_on_the_adsorbate's_atoms": 0.13, "at_its_closest_bonds_before_and_after": {"adsorbate N (which had bonds to 2 C)": [-1.18, -1.31], "surface Ti (which had 3 N and 3 O among its neighbours)": [2.09, 2.17]}}, "dipole_of_the_free_adsorbate_debye": 2.85, "work_function_clean_and_covered_eV": [5.64, 3.24], "d_band_centre_of_the_clean_site_from_the_fermi_level_eV": {"Ti": 0.69}, "other_relaxed_structures": [{"binding": "1 of its N is bonded to 1 Ti of the surface.", "closest_bonds": ["adsorbate N (which had bonds to 2 C) to surface Ti (which had 3 N and 3 O among its neighbours), 2.15 Å"], "energy_from_the_same_zero_eV": -0.77}, {"binding": "No atom of it is within bonding distance of the surface, and it has no ordinary hydrogen bond.", "energy_from_the_same_zero_eV": -0.43}], "structure": {"about": "In Å, from the slab's nearest atom, with z along the outward normal.", "cell_ang": [[10.347, 0.0, 0.0], [-5.174, 8.961, 0.0], [0.0, 0.0, 30.0]], "adsorbate": ["C -0.12 -0.23 3.23", "N 0.23 0.37 2.06", "C 0.88 1.47 2.42", "N 0.91 1.50 3.75", "N 0.28 0.43 4.29", "H -0.67 -1.16 3.28", "H 1.31 2.21 1.75", "H 1.33 2.20 4.35"], "nearest_atoms_of_the_slab": ["Ti 0.00 0.00 0.00", "O 1.72 2.98 -0.39", "O 1.78 0.00 -0.30", "O -0.89 1.55 -0.30", "O -0.89 -1.55 -0.25", "Ti 2.56 1.51 -1.46", "Ti 0.02 2.97 -1.45", "O 4.32 1.50 -0.42", "O -0.86 4.49 -0.42", "Ti 2.59 4.49 -1.29", "N 0.88 1.53 -2.63", "N -1.76 0.00 -2.62", "N 0.88 -1.53 -2.62"]}}, "as_the_other_functionals_relaxed_it": {"rev-vdW-DF2": {"lattice_longer_by_percent": 0.1, "bond_from_its_N_to_Ti_ang": 2.12}, "vdW-DF2": {"lattice_longer_by_percent": 2.5, "bond_from_its_N_to_Ti_ang": 2.16}}, "orbital_levels_from_the_vacuum_eV": {"about": "An empty level within 1.2 eV of the vacuum is left out.", "r²SCAN+rVV10": {"free_adsorbate": {"highest_filled": -6.96}}}, "runs_below": "They are those on the slab with its adsorbate, and any that ran out of memory. The references' had like inputs, and are left out with their warnings. The first steps were stopped after six on purpose, which the DFT code can call a failure.", "run_times": ["relaxations with a learned potential, and not DFT (116 atoms): 33 s on one shared H100.", "search for poses with the learned potential PET-MAD-S 1.6.0 and D3 (116 atoms): 789 s on 16 vCPUs (Intel Xeon).", "r²SCAN+rVV10 first steps from several poses in the DFT code, 3 runs (116 atoms): 506 to 1,041 s each on 8 vCPUs (AMD EPYC, Intel Xeon).", "r²SCAN+rVV10 relaxation, 5 runs (116 atoms): 338 to 2,750 s each on 8 vCPUs (AMD EPYC, Intel Xeon).", "run in the DFT code that needed more memory, 2 runs: 558 to 691 s each on 8 vCPUs (AMD EPYC, Intel Xeon).", "r²SCAN+rVV10 single point (116 atoms): 1,150 s on 16 vCPUs (Intel Xeon).", "r²SCAN+rVV10 single point, 4 runs (116 atoms): 408 to 911 s each on 8 vCPUs (AMD EPYC, Intel Xeon).", "rev-vdW-DF2 relaxation (116 atoms): 482 s on 8 vCPUs (AMD EPYC).", "rev-vdW-DF2 single point (116 atoms): 124 s on 8 vCPUs (AMD EPYC).", "vdW-DF2 relaxation (116 atoms): 691 s on 8 vCPUs (AMD EPYC).", "vdW-DF2 single point (116 atoms): 158 s on 8 vCPUs (AMD EPYC)."]}